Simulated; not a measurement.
{"formula": "La2Si2O7", "space_group": "P2_1/c", "property": "Bader charges", "method": {"name": "r²SCAN, with Bader's analysis of the density", "program": "our DFT code", "known_error": "In our tests on over 100 crystals, our DFT code's and VASP's mean charges of an element differed by 0.01 e in the median, and by about 0.3 e at most, in perchlorates, where our DFT code's match a calculation with all the electrons."}, "notes": ["Sites are numbered by element in the order of the structure's list, and are given only where an element's atoms differ by 0.05 e or more.", "A Bader charge is not an oxidation state: in a salt it's usually smaller, and in an alloy it also counts how the atoms share the space.", "Our own script averages the atoms' charges, and gives any maximum of the density on a bond between two like atoms of a non-metal or metalloid to those atoms.", "The remaining notes are on the crystal's structure and ground state.", "The gap in r²SCAN is typically 20 to 30% too narrow, by our tests."], "caution": "The crystal's structure or ground state is in some doubt; see the notes after the results.", "structure": {"cell": {"a": 5.444, "b": 8.795, "c": 14.23, "beta": 112.08}, "sites": [["La", "4e", 0.0202, 0.1889, 0.2673], ["La", "4e", 0.346, 0.1097, 0.5891], ["Si", "4e", 0.2944, 0.743, 0.028], ["Si", "4e", 0.4114, 0.5095, 0.6796], ["O", "4e", 0.0754, 0.6529, 0.0599], ["O", "4e", 0.2276, 0.7339, 0.9077], ["O", "4e", 0.2462, 0.5856, 0.7417], ["O", "4e", 0.2738, 0.0351, 0.7538], ["O", "4e", 0.3346, 0.1683, 0.1735], ["O", "4e", 0.3314, 0.5821, 0.5669], ["O", "4e", 0.4294, 0.1445, 0.4209]], "relaxed_in": "r²SCAN", "starting_structure": "a calculated one from the Materials Project"}, "values": {"mean_charges_e": {"La": 2.26, "Si": 3.31, "O": -1.59}, "charges_of_unlike_sites_e": {"La1": 2.3, "La2": 2.23, "O1": -1.59, "O2": -1.57, "O3": -1.57, "O4": -1.58, "O5": -1.56, "O6": -1.7, "O7": -1.58}, "mean_basin_volumes_Å3": {"La": 18.6, "Si": 2.8, "O": 16.2}}, "ground_state": {"method": "r²SCAN", "program": "our DFT code", "energy_above_hull_meV_per_atom": 5, "magnetic_order": "none"}, "notes_on_the_results": {"notes": ["The remaining notes are on the crystal's structure and ground state.", "The crystal lies 5 meV per atom above another structure of this formula, in space group P4_1."]}, "run_times": {"this_property": ["Our DFT code, r²SCAN single point with Bader charges (44 atoms, 60 k-points): 23 s on 16 vCPUs (AMD EPYC)."]}}